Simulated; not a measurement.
{"formula": "CrTiWO6", "space_group": "P4_2nm", "property": "lattice thermal conductivity", "of": {"temperature_K": 600}, "method": {"name": "the phonons' Boltzmann equation with three-phonon, four-phonon and isotope scattering but none by spins, and wave-like tunnelling between branches, on forces from r²SCAN+U", "program": "The DFT code, phono3py 4.13 and FourPhonon 1.3, with our own scripts for the force constants", "known_error": "In our test of r²SCAN near 300 K on 7 crystals with such strongly damped phonons, it was typically a factor of 1.4 from the measured value, and mostly too low. None of those was a metal or a magnet, or held hydrogen."}, "notes": ["Cr and W are ordered here on sites with like surroundings, over which a real sample may mix them at random. The conductivity is the ordered model's. Scattering by disorder is left out, so the disordered alloy's may be several times lower, above all where it mixes unlike masses.", "The conductivity is a mean over directions, for the perfect lattice as it is at 0 K, whether or not that survives to this temperature.", "The force constants were fitted to the forces in 78 randomly displaced supercells, with Born charges found by perturbation theory with PBEsol+U, on the crystal as relaxed in that, with a U of 2.8 eV on Cr and 6.2 eV on W.", "The forces are those of the ferromagnetic state that was calculated, at 0 K. Heat that the spins carry is left out, and so is their scattering of phonons. That scattering would lower the lattice's part, above all where the spins are disordered. In our test at 300 K, MnF₂, MnO and MnTe, and NiO and Fe₂O₃ with a U, came out at 0.7 to 1.4 times their measured conductivities, but Cr₂O₃ at 3.4 times.", "The strongest bonds set the cubic forces' share, which says little of a loosely held atom.", "The carriers' medians are weighted by the heat that each mode carries, and that of the free path needn't be the product of the other two. These medians follow whichever modes still carry the heat, so more scattering can raise them.", "Branches are counted from the lowest at each wavevector.", "The phonons' mesh has 405 wavevectors, and a listed mode's share of the heat is that of all its equivalent wavevectors together. The modes nearest Γ also stand for the longer waves that the mesh misses, so their shares, and those of the lowest frequencies, depend on the mesh.", "Tunnelling between branches is in the conductivity, and is left out of the shares of the heat and of the medians.", "The heat capacity and the diffusivity too are the vibrations' alone.", "Wavevectors q are in the reciprocal axes of the conventional cell.", "The values leave out spin–orbit coupling.", "The remaining notes are on the crystal's structure and ground state.", "The gap in r²SCAN+U may be too narrow, but a U on Mo or W can also open a gap in a crystal that is really a metal.", "The magnetic orders were compared without spin–orbit coupling, which is strong on W, and can change which is lowest.", "r²SCAN+U can choose the wrong magnetic order, or give one to a crystal that really has none."], "caution": "Some of these results are doubtful; see the notes after them.", "values": {"conductivity_W_per_m_K": 4.5, "conductivity_by_axis_W_per_m_K": {"a": 4.5, "b": 4.5, "c": 4.6}, "isotopically_pure_conductivity_W_per_m_K": 4.5, "conductivity_in_100_nm_grains_W_per_m_K": 3.5, "conductivity_by_axis_within_one_100_nm_grain_W_per_m_K": {"a": 3.5, "b": 3.5, "c": 3.4}, "frequency_below_which_heat_is_carried_in_100_nm_grains_cm-1": {"50%": 97, "90%": 279}, "percent_of_heat_by_the_lowest_three_branches_in_100_nm_grains": 56, "lattice_thermal_diffusivity_mm2_per_s": 1.3, "isochoric_heat_capacity_MJ_per_m3_K": 3.58, "heat_carriers": {"median_free_path_nm": 25, "median_speed_km_per_s": 3.5, "median_lifetime_ps": 6.4, "percent_of_heat_capacity_that_carries_half_the_heat": 0.39}, "frequency_below_which_heat_is_carried_cm-1": {"50%": 66, "90%": 234}, "percent_of_heat_by_frequency_cm-1": {"0 to 50": 30, "50 to 100": 34, "100 to 150": 20, "150 to 200": 4, "200 to 250": 4, "250 to 300": 3, "300 to 350": 2, "over 350": 4}, "percent_of_heat_by_branch": {"1": 32, "2": 16, "3": 19, "4": 6, "5": 9, "6": 2, "7 to 54": 16}, "modes_that_carry_the_most_heat": [{"branch": 3, "at": "q = (1/9, 0, 0)", "equivalent_wavevectors": 4, "frequency_cm-1": 55, "speed_km_per_s": 6.6, "lifetime_ps": 12, "percent_of_heat": 5.9}, {"branch": 1, "at": "q = (1/9, 0, 1/5)", "equivalent_wavevectors": 8, "frequency_cm-1": 41, "speed_km_per_s": 3.6, "lifetime_ps": 22, "percent_of_heat": 5.4}, {"branch": 1, "at": "q = (1/9, 1/9, 0)", "equivalent_wavevectors": 4, "frequency_cm-1": 32, "speed_km_per_s": 2.7, "lifetime_ps": 65, "percent_of_heat": 4.7}, {"branch": 1, "at": "q = (1/9, 0, 0)", "equivalent_wavevectors": 4, "frequency_cm-1": 35, "speed_km_per_s": 4.0, "lifetime_ps": 25, "percent_of_heat": 4.7}, {"branch": 3, "at": "q = (0, 0, 1/5)", "equivalent_wavevectors": 2, "frequency_cm-1": 58, "speed_km_per_s": 7.8, "lifetime_ps": 13, "percent_of_heat": 4.0}, {"branch": 1, "at": "q = (1/9, 1/9, 1/5)", "equivalent_wavevectors": 8, "frequency_cm-1": 44, "speed_km_per_s": 3.3, "lifetime_ps": 21, "percent_of_heat": 3.9}, {"branch": 2, "at": "q = (0, 0, 1/5)", "equivalent_wavevectors": 2, "frequency_cm-1": 31, "speed_km_per_s": 4.1, "lifetime_ps": 39, "percent_of_heat": 3.3}, {"branch": 1, "at": "q = (0, 0, 1/5)", "equivalent_wavevectors": 2, "frequency_cm-1": 31, "speed_km_per_s": 4.1, "lifetime_ps": 39, "percent_of_heat": 3.3}], "heat_capacity_weighted_anharmonic_linewidth_percent_of_frequency": 5.2, "cubic_forces_at_classical_thermal_displacements_percent_of_harmonic": 20, "four_phonon_percent_of_heat_carrying_phonons_scattering": 14, "tunnelling_percent_of_conductivity": 20}, "structure": {"cell": {"a": 4.573, "c": 9.117}, "sites": [["Cr", "2a", 0, 0, 0], ["Ti", "2a", 0, 0, 0.3384], ["W", "2a", 0, 0, 0.6665], ["O", "4c", 0.196, 0.196, 0.4956], ["O", "4c", 0.1961, 0.1961, 0.833], ["O", "4c", 0.2016, 0.2016, 0.167]], "relaxed_in": "r²SCAN+U (U = 1 eV on Cr, 1.4 eV on Ti and 3 eV on W)", "starting_structure": "a calculated one from the Alexandria database"}, "ground_state": {"method": "r²SCAN+U", "program": "dft", "energy_above_hull_meV_per_atom": 6, "magnetic_order": "ferromagnetic"}, "notes_on_the_results": {"notes": ["The conductivity would be 14% higher without four-phonon scattering, and unchanged in the relaxation-time approximation.", "Our own correction for the longest sound waves, which phono3py's mesh samples poorly, gives 14% of the conductivity.", "The grains' walls are taken to scatter every phonon. The conductivity in grains includes 0.92 W/(m K) of tunnelling, which was calculated again with the walls' scattering added to the modes' widths. The values by axis within one grain include tunnelling.", "Tunnelling isn't calculated again for the mean values without four-phonon scattering and with one isotope of each element, but is held at 0.92 W/(m K).", "By the fitted force constants, the lowest optical mode at Γ is 85 cm⁻¹, moving the atoms mostly perpendicular to c, with 71% of its kinetic energy on W and 27% on Ti; and the lowest mode of the waves that double the cell, at Z, is 66 cm⁻¹, moving the atoms mostly perpendicular to c, with 58% of its kinetic energy on W, 21% on Ti and 12% on O. A mode can be low because its atoms are heavy, so these shares needn't show which atom is held most loosely.", "At 600 K its phonons are strongly damped. Heat then also shifts their frequencies, which is left out, and can change the value by a third or more.", "A separate calculation of its harmonic spectrum, by frozen waves, found no imaginary mode at its own wavevectors."]}, "run_times": {"this_property": ["Drawing of randomly displaced supercells: 2 s on 4 vCPUs (AMD EPYC).", "r²SCAN+U single point, 82 runs (spin-polarised): from 20 s (54 atoms, 12 k-points) to 3.2 min (90 atoms, 3×3×3 k-mesh) on 16 vCPUs, summing to 66 min.", "PBEsol+U single point, 5 runs (18 atoms, spin-polarised): from 7 s (32 k-points, light settings) to 29 s (192 k-points) on 4 vCPUs (Intel Xeon), summing to 68 s.", "PBEsol+U search for the lowest filling of the orbitals, 2 runs (18 atoms, 18 k-points, spin-polarised, light settings): 7 to 37 s each on 4 vCPUs (Intel Xeon).", "PBEsol+U relaxation (18 atoms, 75 k-points, spin-polarised, 7 steps): 40 s on 4 vCPUs (AMD EPYC).", "PBEsol+U single point with band energies, 2 runs (18 atoms, 192 k-points, spin-polarised): 16 s (bands at 35 k-points) and 19 s (bands at 60 k-points) on 16 vCPUs (AMD EPYC).", "PBEsol+U single point with band energies (18 atoms, 192 k-points, bands at 7 k-points, spin-polarised): 30 s on 4 vCPUs (Intel Xeon).", "PBEsol+U DFPT permittivity and Born charges with their ground state (18 atoms, 72 k-points, further k-points of its own for the field's response, spin-polarised): 32 s on 16 vCPUs (AMD EPYC).", "phono3py and FourPhonon, phonon Boltzmann transport with three-phonon scattering and randomly sampled four-phonon processes, after a fit of force constants to given forces (18 atoms, 405 three-phonon q-points): 2.8 min on 16 vCPUs (AMD EPYC).", "Together these used 19 vCPU-hours."]}}